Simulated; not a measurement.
{"formula": "Y2AcS4", "space_group": "Cmcm", "property": "relaxed structure and formation energy", "method": {"name": "r²SCAN", "program": "dft", "known_error": "On compounds other than oxides and halides in our tests, it missed measured formation enthalpies by 0.06 eV per atom and volumes by 1.6% on average."}, "notes": ["A learned potential took the relaxation's first steps, and DFT finished it. No distortion of lower symmetry was looked for, except any that an order of spins or orbitals brings, so the crystal may be unstable against one.", "The values with spin–orbit coupling rest on a further run, with no atom moved. All the others leave it out.", "The hull is built from a list of measured and predicted phases of these elements, in the same method. Most of those were relaxed by a learned potential and then loosely by DFT, which in a few left the potential's cell as it was.", "In our tests the cohesive energies of 22 transition metals missed by 0.4 eV per atom on average, and a compound carries its elements' errors in proportion.", "The states at the Fermi level are averaged over about 0.1 eV.", "A label such as S1 counts that element's sites, in the structure's order.", "The formation energy is relative to hcp Y (ferromagnetic in r²SCAN, unlike the real metal; the moments lower that metal by about 40 meV per Y atom), fcc Ac and orthorhombic S₈.", "Our list of phases has no other structure of this formula, so none was compared.", "Actinium has no stable isotope, so this crystal is radioactive."], "structure": {"cell": {"a": 3.996, "b": 13.015, "c": 13.358}, "sites": [["Y", "8f", 0, 0.3705, 0.0639], ["Ac", "4c", 0, 0.1194, 0.25], ["S", "4a", 0, 0, 0], ["S", "4c", 0, 0.4507, 0.25], ["S", "8f", 0, 0.2697, 0.6164]], "relaxed_in": "r²SCAN", "before_relaxation": {"source": "a calculated one from the Alexandria database", "space_group": "Cmcm", "cell": {"a": 4, "b": 13.027, "c": 13.392}, "sites": [["Y", "8f", 0, 0.3707, 0.0639], ["Ac", "4c", 0, 0.1199, 0.25], ["S", "4a", 0, 0, 0], ["S", "4c", 0, 0.4514, 0.25], ["S", "8f", 0, 0.27, 0.6171]]}}, "values": {"formation_energy_eV_per_atom": -2.44, "energy_above_hull_meV_per_atom": 2, "cohesive_energy_eV_per_atom": 5.81, "band_gap_eV": 0.0, "states_at_fermi_level_per_eV_per_atom": 0.26, "unenhanced_sommerfeld_coefficient_mJ_per_K2_per_mol_of_atoms": 0.61, "density_g_per_cm3": 5.1, "volume_Å3_per_atom": 24.81, "magnetic_order": "none", "formation_energy_with_spin_orbit_eV_per_atom": -2.437, "band_gap_with_spin_orbit_eV": 0.0, "states_at_fermi_level_with_spin_orbit_per_eV_per_atom": 0.26, "dimensions_of_bonding": 3, "is_polar": false, "nearest_neighbours_Å": {"Y–S": 2.7, "Ac–S": 2.97}, "neighbours": {"Y": "6 S at 2.70 to 2.80 Å [YS₆ octahedron, angles 85 to 93°]", "Ac": "8 S (2 at 2.97, 4 at 3.04 and 2 at 3.68 Å) [1 more S at 4.31 Å]", "S1": "4 Y at 2.75 Å and 2 Ac at 3.68 Å", "S2": "2 Y at 2.70 Å (134° apart) and 2 Ac at 2.97 Å", "S3": "3 Y (1 at 2.74 and 2 at 2.80 Å) and 2 Ac at 3.04 Å"}, "shortest_distances_of_other_pairs_Å": {"Y–Y": 3.78, "Ac–Ac": 4.0}, "lowest_mixture_of_other_formulas": [{"formula": "Y5S6", "space_group": "C2/m", "share_of_atoms": 0.524, "formation_energy_eV_per_atom": -2.368, "structure_is_from": "Alexandria"}, {"formula": "YAc3S6", "space_group": "Pnnm", "share_of_atoms": 0.476, "formation_energy_eV_per_atom": -2.522, "structure_is_by_analogy": true}], "energy_above_that_mixture_meV_per_atom": 2}, "notes_on_the_results": {"notes": ["Through its 6 S, Y shares edges with 5 Y and 5 Ac, and corners with 3 Y (Y–S–Y 134 to 180°) and 2 Ac. Through its 8 S, Ac shares faces with 2 Ac, edges with 10 Y, and corners with 4 Y and 2 Ac.", "No lower state came from starting with parallel spins."]}, "run_times": {"relaxation_and_ground_state": ["The learned potential PET-MAD, first guess at the structure, which DFT may not use (14 atoms): 17 s on 4 vCPUs (AMD EPYC).", "r²SCAN single point, 2 runs (14 atoms): 22 s (96 k-points, light settings) and 51 s (24 k-points, spin-polarised) on 4 vCPUs (Intel Xeon).", "r²SCAN single point, 3 runs (14 atoms): from 23 s to 30 s (both of those: 96 k-points, spin-polarised, light settings) on 16 vCPUs (Intel Xeon), summing to 79 s.", "r²SCAN relaxation (14 atoms, 108 k-points, 6 steps): 79 s on 16 vCPUs (Intel Xeon).", "r²SCAN single point with band energies (14 atoms, 180 k-points, bands at 124 k-points): 41 s on 16 vCPUs (Intel Xeon).", "r²SCAN single point with density of states (14 atoms, 96 k-points, 768-point k-mesh for the density of states): 26 s on 16 vCPUs (Intel Xeon).", "r²SCAN+SOC single point with density of states (14 atoms, 96 k-points, 768-point k-mesh for the density of states): 5.8 min on 16 vCPUs (Intel Xeon).", "Together these used 2.6 vCPU-hours."]}}